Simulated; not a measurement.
{"formula": "NaBiSn2S4", "space_group": "Fmm2", "property": "band gap", "method": {"name": "HSE06, without phonons or spin–orbit coupling, but for the values that name the coupling", "program": "dft", "known_error": "In our tests HSE06 closed several narrow gaps, of up to 0.3 eV, and an optical one of 0.75 eV. A zero can also be false where the real crystal has a lower symmetry."}, "notes": ["The calculation keeps the crystal's symmetry, so it could miss a gap that needs orbitals or charges to order, or atoms to pair."], "caution": "The crystal's structure or ground state is in some doubt; see the notes after the results.", "values": {"band_gap_eV": 0.0, "band_gap_with_spin_orbit_eV": 0.0}, "structure": {"cell": {"a": 8.14, "b": 11.645, "c": 8.323}, "sites": [["Na", "4a", 0, 0, 0], ["Bi", "4a", 0, 0, 0.4775], ["Sn", "8b", 0.25, 0.25, 0.2456], ["S", "8c", 0, 0.2419, 0.5262], ["S", "8d", 0.2382, 0, 0.2627]], "relaxed_in": "r²SCAN", "starting_structure": "a calculated one from the Alexandria database"}, "ground_state": {"method": "r²SCAN", "program": "dft", "energy_above_hull_meV_per_atom": 56, "band_gap_eV": 0.0, "band_gap_with_spin_orbit_eV": 0.0, "magnetic_order": "none"}, "notes_on_the_results": {"notes": ["The bands touch, cross or nearly do, so any gap is under 0.05 eV.", "The band edges aren't followed once the gap has closed, so how far the bands overlap or have crossed is unknown.", "When HSE06 is made self-consistent with spin–orbit coupling, any gap is still under 0.05 eV.", "The remaining notes are on the crystal's structure and ground state.", "The ground state's bands, in r²SCAN, touch or overlap only slightly, and that functional can close a real gap.", "Spin–orbit coupling takes the ground state's density of states at the Fermi level from 0.02 to 0.06 per eV per atom."]}, "run_times": {"this_property": ["HSE06 single point with band energies (8 atoms, 75 k-points, bands at 8 k-points): 19 s on 16 vCPUs (Intel Xeon).", "HSE06+SOC single point with band energies (8 atoms, 75 k-points, bands at 4 k-points): 2.7 min on 16 vCPUs (Intel Xeon).", "Together these used 49 vCPU-minutes."]}}